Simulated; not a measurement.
{"formula": "WSe2", "space_group": "R3m", "property": "self-trapping of a carrier as a small polaron", "of": {"carrier": "hole"}, "method": {"name": "r²SCAN+rVV10 supercell at one k-point, searched from several distortions in PBEsol, with the carrier's self-interaction avoided by taking its energy from an orbital of the distorted, neutral cell and its forces from a run with a twentieth of it", "program": "VASP 6.6.1, with our DFT code for the permittivities", "known_error": "In 34 cases in oxides and halides, of which only three were free holes, it agreed with measurement on whether a carrier traps itself."}, "notes": ["A starting distortion around a single atom was calculated for W and Se.", "The values leave out spin–orbit coupling.", "The remaining notes are on the crystal's structure and ground state.", "The gap in r²SCAN+rVV10 is typically 20 to 30% too narrow, by our tests.", "With spin–orbit coupling a gap in r²SCAN+rVV10 is usually too narrow, so it needn't be nearer the real one than the gap without."], "structure": {"cell": {"a": 3.302, "c": 19.741}, "sites": [["W", "3a", 0, 0, 0], ["Se", "3a", 0, 0, 0.2491], ["Se", "3a", 0, 0, 0.4177]], "relaxed_in": "r²SCAN+rVV10", "starting_structure": "a calculated one from the Alexandria database"}, "values": {"trapping_energy_eV": 0.0}, "ground_state": {"method": "r²SCAN+rVV10", "program": "our DFT code", "energy_above_hull_meV_per_atom": 0, "magnetic_order": "none"}, "notes_on_the_results": {"notes": ["The supercell has 48 atoms, and its images lie 10.1 Å apart. In that cell, at one mean-value k-point, away from Γ, VASP relaxed six starting distortions with PBEsol, in which none bound the hole, and then the likeliest of them with r²SCAN+rVV10. In r²SCAN+rVV10, at that k-point, the undistorted cell's highest filled orbital is 76% on W and 24% on Se, counting only what lies within spheres about the atoms.", "No self-trapped hole was found. From the likeliest starting structure it spread too far to count as localised in both functionals, even when the forces that it exerts on the atoms were artificially increased. So the trapping energy is given as 0. A large polaron, wider than the cell, isn't ruled out."]}, "run_times": {"this_property": ["Our DFT code, r²SCAN single point, 2 runs (3 atoms): 5 s (196 k-points) and 8 s (722 k-points) on 4 vCPUs (AMD EPYC).", "Our DFT code, r²SCAN single point with band energies, 3 runs (3 atoms, 196 k-points): from 5 s (bands at 26 k-points) to 8 s (bands at 112 k-points) on 4 vCPUs (AMD EPYC), summing to 19 s.", "Our DFT code, r²SCAN DFPT Γ-point phonons, permittivity and Born charges with their ground state (3 atoms, 256 k-points, further k-points of its own for the field's response): 15 s on 4 vCPUs (AMD EPYC)."]}}